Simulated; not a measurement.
{"title": "On δ-ZnCl₂(100), one Zn atom takes 1 CH₃CN", "sort": "ligand addition", "process": "A model of a step in thermal atomic layer etching. Materials and reagents are varied systematically, so this pair needn't be a known or workable etch.", "surface": "δ-ZnCl₂(100). The reacting atom is one of the top Zn atoms, chosen for its low coordination. It starts with 4 Cl as neighbours, of which no Cl is terminal.", "notation": "Each energy is that of its equation's right side less the left, so it's negative where energy is released. What isn't in square brackets is a gas.", "series": [{"series": "On chlorides, heavier halides and chlorinated surfaces, a metal atom takes 1 CH₃CN", "what_changes": "the surface", "here": "δ-ZnCl₂(100)"}, {"series": "On δ-ZnCl₂(100), one Zn atom takes 1 of a neutral base", "what_changes": "the ligand", "here": "CH₃CN"}, {"series": "On δ-ZnCl₂(100), one Zn atom takes one CH₃CN after another", "what_changes": "their number", "here": 1}], "method": {"slab": "The slab was cut from the crystal, at r²SCAN+rVV10's lattice, as a stoichiometric and nonpolar one whose ending the learned potential PET-MAD chose. Both its sides were relaxed in r²SCAN+rVV10 before its lowest atoms were held. For this record DFT relaxed all but the 25 held atoms of the slab's 72 (Zn₂₄Cl₄₈), in a periodic cell of 14.26 by 14.26 Å at 64° (1.82 nm²) that is 30 Å high.", "dft": "Plane-wave PAW DFT in our DFT code, with a cutoff of 570 eV (around which the plane waves fade out), the Γ point alone, Gaussian smearing of 0.02 eV and a dipole correction. Each gas is one molecule in a box, at the same cutoff. Structures were converged on r²SCAN+rVV10's own forces, to 0.03 eV/Å unless a doubt says otherwise, by our optimiser, in which a learned potential only chooses the next point. Each energy is then a single point with a search for lower electronic states, magnetic ones included. The values in HSE06-D3(BJ), rev-vdW-DF2, RPBE and ωB97M-V are such single points on r²SCAN+rVV10's structures, and not those methods' own minima or saddles. RPBE has no dispersion term, so can put a state that dispersion binds, as it does a large adsorbed molecule, far too high.", "search": "Each changed surface was searched with the potential PET-MAD-S 1.6, learned from r²SCAN without spin, with D3(BJ) added, in 144 to 960 relaxations from random starts, short hot dynamics, ligands placed anew and hops of anions. Only forms in which every ligand is whole and bonded to the reacting atom, and no other metal atom has moved by over 1.6 Å, were counted. Those counts include a deeper search, from new starts and with more moves of anions, for the surface without its Zn atom and 2 Cl. The vacancy was also searched without the limit on moves. Molecules' shapes and spins were searched with the learned potential OrbMol-v2. DFT relaxed the lowest one or few of each, and its own lowest is given. A lower form may exist.", "crystal": "The bulk crystal is ZnCl₂ in the space group Pna2_1, relaxed in r²SCAN+rVV10, with a 4×3×4 mesh of k-points."}, "known_errors": ["This sort of step hasn't been checked against measurements on surfaces.", "A search with twice the effort and another seed led DFT to a form of one of the changed surfaces over 0.1 eV lower in 11 of 46 repeated cases (by up to 1.33 eV). Those repeats were made without any deeper search. On halides, slabs with 1.5 to 2.1 times the atoms changed 12 cases' energies by 0.076 eV on average (2.1% of their mean size), and by at most 0.22. VASP, on the same structures and where it found the same total moments, changed 26 cases' energies by 0.035 eV on average (1.3% of their mean size), and by at most 0.18. A finer k-mesh changed 24 cases' energies by 0.007 eV on average (0.2% of their mean size), and by at most 0.08.", "With two or more ligands on the atom, one search alone can miss a far lower form. ", "Molecules and crystals passed our check of the changes between like cases, against measured or tabulated enthalpies, which include the vibrations that these energies lack. r²SCAN+rVV10's mean errors, with their shares of the enthalpies' mean size, were 0.17 eV (5%) for 19 sublimations of halides, 0.10 eV (9%) for 13 gaseous dimers and adducts, 0.31 eV (33%) for 9 gas reactions that each exchange two to four F for Cl (half of it from InF₃ alone) and 0.33 eV (35%) for 4 reactions that form gaseous acetylacetonates. In the first two groups its values mostly lie above the enthalpies. On r²SCAN+rVV10's structures the four shares were 4, 8, 50 and 52% in HSE06-D3(BJ); 11, 10, 39 and 46% in rev-vdW-DF2; 43, 42, 41 and 53% in RPBE; 4, 5, 35 and 24% in ωB97M-V.", "Energies are electronic ones, extrapolated to no smearing, with no zero-point, thermal or entropy terms and no spin–orbit coupling. They hold for this slab and coverage, and the slab's size wasn't varied for this case.", "These are differences between minima. No barrier was calculated, nor any decomposition of the ligands, and each gas is the one written molecule, though some would condense or form larger ones."], "values": [{"quantity": "energy to take up the last ligand", "definition": "[the starting surface] + CH₃CN → [the surface with 1 CH₃CN on its Zn atom]", "eV": {"r²SCAN+rVV10": -0.49, "HSE06-D3(BJ)": -0.46, "rev-vdW-DF2": -0.41, "RPBE": 0.08, "ωB97M-V": -0.48}, "agreement": "The 4 methods with dispersion agree on the sign, and span 0.08 eV, or 16% of r²SCAN+rVV10's value. RPBE, without dispersion, has the opposite sign to r²SCAN+rVV10."}, {"quantity": "energy for the atom to leave with its ligands", "definition": "[the surface with 1 CH₃CN on its Zn atom] → [the surface without its Zn atom and 2 Cl] + ZnCl₂(CH₃CN)", "eV": {"r²SCAN+rVV10": 2.39, "HSE06-D3(BJ)": 2.45, "rev-vdW-DF2": 2.09, "RPBE": 0.74, "ωB97M-V": 2.38}, "agreement": "The 4 methods with dispersion agree on the sign, and span 0.36 eV, or 15% of r²SCAN+rVV10's value. RPBE, without dispersion, has the same sign as r²SCAN+rVV10."}, {"quantity": "energy for the atom to leave as its plain halide", "definition": "[the starting surface] → [the surface without its Zn atom and 2 Cl] + ZnCl₂", "eV": {"r²SCAN+rVV10": 2.59, "HSE06-D3(BJ)": 2.62, "rev-vdW-DF2": 2.22, "RPBE": 1.17, "ωB97M-V": 2.52}, "agreement": "The 4 methods with dispersion agree on the sign, and span 0.40 eV, or 15% of r²SCAN+rVV10's value. RPBE, without dispersion, has the same sign as r²SCAN+rVV10."}, {"quantity": "energy of the whole removal from this site", "definition": "[the starting surface] + CH₃CN → [the surface without its Zn atom and 2 Cl] + ZnCl₂(CH₃CN)", "eV": {"r²SCAN+rVV10": 1.9, "HSE06-D3(BJ)": 1.98, "rev-vdW-DF2": 1.69, "RPBE": 0.82, "ωB97M-V": 1.89}, "agreement": "The 4 methods with dispersion agree on the sign, and span 0.29 eV, or 15% of r²SCAN+rVV10's value. RPBE, without dispersion, has the same sign as r²SCAN+rVV10."}, {"quantity": "energy of the vacancy's healing", "definition": "[the surface without its Zn atom and 2 Cl] → [the surface without its Zn atom and 2 Cl, with its other metal atoms free to change sites]", "eV": {"r²SCAN+rVV10": -0.78, "HSE06-D3(BJ)": -0.8, "rev-vdW-DF2": -0.72, "RPBE": -0.49, "ωB97M-V": -0.75}, "agreement": "The 4 methods with dispersion agree on the sign, and span 0.08 eV, or 10% of r²SCAN+rVV10's value. RPBE, without dispersion, has the same sign as r²SCAN+rVV10."}, {"quantity": "energy of the whole removal from the bulk crystal", "definition": "[one Zn atom's share of the bulk crystal] + CH₃CN → ZnCl₂(CH₃CN)", "eV": {"r²SCAN+rVV10": 0.93, "HSE06-D3(BJ)": 0.98, "rev-vdW-DF2": 0.77, "RPBE": 0.09, "ωB97M-V": 0.94}, "agreement": "The 4 methods with dispersion agree on the sign, and span 0.21 eV, or 23% of r²SCAN+rVV10's value. RPBE, without dispersion, has the same sign as r²SCAN+rVV10."}], "notes": ["The energies of leaving and removal are to the vacancy at the atom's own site. Adding the energy of healing gives them once its neighbours have moved."], "states": {"about": "All of these are r²SCAN+rVV10's, unless a key names another method. An atom's number is its place in the cell, and a bonded neighbour is any atom within about 1.3 times the sum of the covalent radii. A slab's gap and edges are those of the whole thin slab at its k-points, surface states and underside included, so they aren't the material's own. Where a molecule has no bound empty level, its LUMO is a state of its box. The dipole is the whole cell's, and is positive where its positive end is on top. Numbers differ from state to state. Positions are those of the reacting atom, its ligands and their bonded neighbours, or of the atoms around a vacancy, with the vacuum along +z.", "each": [{"state": "the starting surface", "formula": "Zn₂₄Cl₄₈", "bonded_neighbours_Å": {"Zn21": "Cl45 2.27, Cl48 2.27, Cl63 2.29, Cl62 2.31"}, "bonds_that_tie_it_to_the_surface_Å": {"Zn21": [2.27, 2.27, 2.29, 2.31]}, "bader_charges_e": {"Zn21": 1.19}, "gap_eV": {"r²SCAN+rVV10": 3.82, "HSE06-D3(BJ)": 4.74}, "band_edges_from_the_vacuum_eV": {"r²SCAN+rVV10": {"highest_filled": -7.2, "lowest_empty": -3.38}, "HSE06-D3(BJ)": {"highest_filled": -7.83, "lowest_empty": -3.09}}, "dipole_e_Å": 0.49, "positions_Å": "Zn21 11.65 11.70 14.50; Cl45 13.78 12.43 14.23; Cl48 10.77 11.55 12.42; Cl62 10.35 13.33 15.52; Cl63 11.75 9.76 15.71"}, {"state": "the surface with 1 CH₃CN on its Zn atom", "formula": "Zn₂₄C₂H₃NCl₄₈", "other_starts_relaxed_by_dft_lie_higher_by_eV": [0.26], "bonded_neighbours_Å": {"Zn21": "N73 2.15, Cl45 2.34, Cl63 2.35, Cl62 2.38, Cl48 2.43"}, "bonds_that_tie_it_to_the_surface_Å": {"Zn21": [2.34, 2.35, 2.38, 2.43]}, "ligands'_bonds_to_metal_atoms_Å": ["CH₃CN: N73–Zn21 2.15"], "rise_from_its_starting_place_Å": 0.48, "bader_charges_e": {"Zn21": 1.26, "N73": -1.35, "sum over the ligands": 0.06}, "gap_eV": {"r²SCAN+rVV10": 3.81, "HSE06-D3(BJ)": 4.73}, "band_edges_from_the_vacuum_eV": {"r²SCAN+rVV10": {"highest_filled": -6.51, "lowest_empty": -2.7}, "HSE06-D3(BJ)": {"highest_filled": -7.14, "lowest_empty": -2.41}}, "dipole_e_Å": 1.18, "positions_Å": "Zn21 11.82 11.88 14.98; Cl45 13.88 12.31 13.97; Cl48 10.86 11.65 12.76; Cl62 10.17 13.46 15.63; Cl63 11.69 9.67 15.77; N73 12.78 12.49 16.81; C74 13.56 13.16 17.33; C75 14.54 14.01 17.95; H76 14.28 14.20 18.99; H77 14.59 14.95 17.40; H78 15.52 13.52 17.91"}, {"state": "CH₃CN", "formula": "C₂H₃N", "bader_charges_e": {"N1": -1.26}}, {"state": "the surface without its Zn atom and 2 Cl", "formula": "Zn₂₃Cl₄₆", "other_starts_relaxed_by_dft_lie_higher_by_eV": [0.04, 0.05, 0.1, 0.15, 0.31], "bonded_neighbours_Å": {"Cl47": "Zn15 2.44, Zn20 2.44, Zn19 2.46", "Cl44": "Zn15 2.26, Zn16 2.30", "Zn15": "Cl40 2.25, Cl41 2.26, Cl44 2.26, Cl47 2.44", "Zn19": "Cl57 2.24, Cl51 2.25, Cl55 2.25, Cl47 2.46", "Zn16": "Cl39 2.25, Cl60 2.26, Cl44 2.30, Cl59 2.32", "Zn11": "Cl38 2.26, Cl45 2.29, Cl58 2.29, Cl35 2.30", "Cl60": "Zn16 2.26, Zn9 2.28", "Zn9": "Cl33 2.26, Cl60 2.28, Cl42 2.30, Cl56 2.31"}, "gap_eV": {"r²SCAN+rVV10": 3.77, "HSE06-D3(BJ)": 4.7}, "dipole_e_Å": 0.41, "positions_Å": "Zn9 18.07 11.44 13.93; Zn11 4.97 19.63 13.51; Zn15 12.40 14.30 13.36; Zn16 15.79 14.43 14.36; Zn19 8.75 14.84 13.84; Cl44 13.97 13.02 14.37; Cl47 10.38 13.01 13.81; Cl60 17.35 13.09 15.32"}, {"state": "ZnCl₂(CH₃CN)", "formula": "ZnC₂H₃NCl₂", "bonded_neighbours_Å": {"Zn1": "N4 2.07, Cl3 2.11, Cl2 2.11"}, "bader_charges_e": {"Zn1": 1.17, "Cl2": -0.63, "Cl3": -0.63, "N4": -1.34}, "homo_lumo_gap_eV": {"r²SCAN+rVV10": 4.91, "HSE06-D3(BJ)": 5.98}, "positions_Å": "Zn1 7.36 8.07 10.04; Cl2 7.49 6.11 10.81; Cl3 6.28 9.89 10.04; N4 8.96 8.31 8.75; C5 9.86 8.42 8.05; C6 10.99 8.55 7.16; H7 11.45 7.57 7.00; H8 11.72 9.22 7.60; H9 10.66 8.96 6.21"}, {"state": "ZnCl₂", "formula": "ZnCl₂", "bonded_neighbours_Å": {"Zn1": "Cl3 2.05, Cl2 2.05"}, "bader_charges_e": {"Zn1": 1.09, "Cl3": -0.55}}, {"state": "the surface without its Zn atom and 2 Cl, with its other metal atoms free to change sites", "formula": "Zn₂₃Cl₄₆", "other_starts_relaxed_by_dft_lie_higher_by_eV": [0.44, 0.49], "bonded_neighbours_Å": {"Zn15": "Cl60 2.26, Cl59 2.27, Cl39 2.27, Cl40 2.28", "Cl60": "Zn20 2.25, Zn15 2.26", "Cl59": "Zn15 2.27, Zn19 2.27", "Zn20": "Cl60 2.25, Cl47 2.27, Cl49 2.27, Cl46 2.28", "Zn11": "Cl43 2.25, Cl45 2.27, Cl52 2.28, Cl56 2.31", "Cl45": "Zn10 2.27, Zn11 2.27", "Zn14": "Cl48 2.27, Cl38 2.28, Cl61 2.30, Cl58 2.31", "Zn10": "Cl51 2.25, Cl32 2.26, Cl45 2.27, Cl33 2.27"}, "gap_eV": {"r²SCAN+rVV10": 3.81, "HSE06-D3(BJ)": 4.74}, "dipole_e_Å": 0.57}]}, "run_times": ["r²SCAN+rVV10 relaxation in our DFT code, with the learned potential PET-MAD choosing the steps, 13 runs (69 to 78 atoms): 26 to 65 s each on 16 vCPUs (AMD EPYC, Intel Xeon).", "r²SCAN+rVV10 single point in our DFT code, with a search for lower electronic states, 13 runs (69 to 78 atoms): 45 to 164 s each on 16 vCPUs (AMD EPYC, AMD EPYC 9755, Intel Xeon, Intel Xeon 6975P-C).", "search for low forms with the learned potential PET-MAD and D3(BJ), 5 runs (69 to 78 atoms): 510 to 3,080 s each on 16 vCPUs (AMD EPYC, Intel Xeon).", "search for low forms with the learned potential PET-MAD and D3(BJ) (72 atoms): 1,075 s on 32 vCPUs (AMD EPYC).", "rev-vdW-DF2 single point in our DFT code, with a search for lower electronic states, 4 runs (69 to 78 atoms): 39 to 97 s each on 16 vCPUs (AMD EPYC, Intel Xeon, Intel Xeon 6975P-C).", "RPBE single point in our DFT code, with a search for lower electronic states, 4 runs (69 to 78 atoms): 20 to 52 s each on 16 vCPUs (AMD EPYC, Intel Xeon).", "HSE06-D3(BJ) single point in our DFT code, with a search for lower electronic states, 2 runs (72 to 78 atoms): 16 s each on one H100.", "ωB97M-V single point in our DFT code, with a search for lower electronic states, 2 runs (69 to 72 atoms): 34 to 36 s each on one H200.", "ωB97M-V single point in our DFT code, with a search for lower electronic states (78 atoms): 41 s on one H100.", "search for a molecule's low forms with the learned potential OrbMol-v2, 3 runs (3 to 9 atoms): 13 to 17 s each on 8 vCPUs (AMD EPYC).", "r²SCAN+rVV10 relaxation of a molecule in our DFT code, with the learned potential OrbMol-v2 choosing the steps, 3 runs (3 to 9 atoms): 16 to 38 s each on 16 vCPUs (AMD EPYC, Intel Xeon).", "r²SCAN+rVV10 single point of a molecule in our DFT code, with a search for lower electronic states, 3 runs (3 to 9 atoms): 41 to 62 s each on 8 vCPUs (AMD EPYC, Intel Xeon).", "rev-vdW-DF2 single point of a molecule in our DFT code, with a search for lower electronic states, 3 runs (3 to 9 atoms): 23 to 32 s each on 8 vCPUs (AMD EPYC).", "RPBE single point of a molecule in our DFT code, with a search for lower electronic states, 3 runs (3 to 9 atoms): 10 to 20 s each on 8 vCPUs (AMD EPYC).", "HSE06-D3(BJ) single point of a molecule in our DFT code, with a search for lower electronic states, 2 runs (3 to 6 atoms): 24 to 26 s each on 8 vCPUs (AMD EPYC).", "a run of our DFT code that needed more memory (6 atoms): 226 s on 8 vCPUs (Intel Xeon).", "ωB97M-V single point of a molecule in our DFT code, with a search for lower electronic states, 2 runs (6 to 9 atoms): 77 to 621 s each on 16 vCPUs (AMD EPYC, Intel Xeon).", "HSE06-D3(BJ) single point in our DFT code, with a search for lower electronic states (69 atoms): 200 s on 16 vCPUs (AMD EPYC).", "ωB97M-V single point in our DFT code, with a search for lower electronic states (69 atoms): 724 s on 16 vCPUs (AMD EPYC).", "HSE06-D3(BJ) single point of a molecule in our DFT code, with a search for lower electronic states (9 atoms): 42 s on 16 vCPUs (Intel Xeon).", "ωB97M-V single point of a molecule in our DFT code, with a search for lower electronic states (3 atoms): 72 s on 8 vCPUs (AMD EPYC).", "HSE06-D3(BJ) single point in our DFT code, with a search for lower electronic states (69 atoms): 14 s on one H200.", "r²SCAN+rVV10 single point of the bulk crystal in our DFT code, with a search for lower electronic states (12 atoms): 8 s on 16 vCPUs (AMD EPYC).", "rev-vdW-DF2 single point of the bulk crystal in our DFT code, with a search for lower electronic states (12 atoms): 7 s on 16 vCPUs (AMD EPYC).", "RPBE single point of the bulk crystal in our DFT code, with a search for lower electronic states (12 atoms): 6 s on 16 vCPUs (AMD EPYC).", "HSE06-D3(BJ) single point of the bulk crystal in our DFT code, with a search for lower electronic states (12 atoms): 15 s on one H200.", "ωB97M-V single point of the bulk crystal in our DFT code, with a search for lower electronic states (12 atoms): 20 s on one H200."]}